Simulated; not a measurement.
{"formula": "NiPt5Se12", "space_group": "C2/m", "property": "relaxed structure and formation energy", "method": {"name": "r²SCAN+rVV10", "program": "dft", "known_error": "On layered crystals in our tests, it missed measured formation enthalpies by 0.08 eV per atom and volumes by 1.9% on average. Its competing phases and elements may have used any of our builds. Put on one zero, their energies agreed within 0.13 meV per atom in nine of ten, but about one magnetic run in fifty ended in another state."}, "notes": ["The values with spin–orbit coupling rest on a further run, with no atom moved. All the others leave it out.", "The hull is built from a list of measured and predicted phases of these elements, in the same method. Most of those were relaxed by a learned potential and then loosely by DFT, which in a few left the potential's cell as it was.", "In our tests the cohesive energies of 22 transition metals missed by 0.4 eV per atom on average, and a compound carries its elements' errors in proportion.", "A label such as Pt1 counts that element's sites, in the structure's order.", "The formation energy is relative to ferromagnetic fcc Ni, fcc Pt and trigonal Se.", "Our list of phases has no other structure of this formula, so none was compared."], "caution": "Some of these results are doubtful; see the notes after them.", "values": {"formation_energy_eV_per_atom": -0.414, "energy_above_hull_meV_per_atom": 13, "cohesive_energy_eV_per_atom": 4.19, "band_gap_eV": 0.0, "states_at_fermi_level_per_eV_per_atom": 0.11, "unenhanced_sommerfeld_coefficient_mJ_per_K2_per_mol_of_atoms": 0.26, "density_g_per_cm3": 8.52, "volume_Å3_per_atom": 21.45, "magnetic_order": "none", "formation_energy_with_spin_orbit_eV_per_atom": -0.407, "band_gap_with_spin_orbit_eV": 0.0, "states_at_fermi_level_with_spin_orbit_per_eV_per_atom": 0.13, "dimensions_of_bonding": 2, "is_polar": false, "nearest_neighbours_Å": {"Ni–Se": 2.41, "Pt–Se": 2.5}, "neighbours": {"Ni": "6 Se at 2.41 Å [NiSe₆ octahedron, angles 85 to 95°]", "Pt1, Pt2 and Pt3": "6 Se at 2.50 to 2.51 Å [PtSe₆ octahedron, angles 81 to 96°]", "Se1 and Se4": "3 Pt at 2.50 to 2.51 Å", "Se2 and Se3": "1 Ni at 2.41 Å and 2 Pt at 2.51 Å"}, "shortest_distances_of_other_pairs_Å": {"Pt–Pt": 3.68, "Ni–Pt": 3.68}, "lowest_mixture_of_other_formulas": [{"formula": "PtSe2", "space_group": "P-3m1", "share_of_atoms": 0.833, "formation_energy_eV_per_atom": -0.443, "structure_is_from": "the Materials Project"}, {"formula": "NiSe2", "space_group": "Pa-3", "share_of_atoms": 0.167, "formation_energy_eV_per_atom": -0.346, "structure_is_from": "the Materials Project"}], "energy_above_that_mixture_meV_per_atom": 13}, "structure": {"cell": {"a": 6.367, "b": 11.029, "c": 11.198, "beta": 100.89}, "sites": [["Ni", "2a", 0, 0, 0], ["Pt", "2d", 0, 0.5, 0.5], ["Pt", "4g", 0, 0.3334, 0], ["Pt", "4h", 0, 0.1667, 0.5], ["Se", "4i", 0.1266, 0, 0.3797], ["Se", "4i", 0.2828, 0, 0.8841], ["Se", "8j", 0.1993, 0.1607, 0.116], ["Se", "8j", 0.1265, 0.3334, 0.3788]], "relaxed_in": "r²SCAN+rVV10", "before_relaxation": {"source": "a calculated one from the Alexandria database", "space_group": "C2/m", "cell": {"a": 6.45, "b": 11.188, "c": 12.488, "beta": 90.38}, "sites": [["Ni", "2a", 0, 0, 0], ["Pt", "2d", 0, 0.5, 0.5], ["Pt", "4g", 0, 0.3333, 0], ["Pt", "4h", 0, 0.1667, 0.5], ["Se", "4i", 0.1653, 0, 0.3939], ["Se", "4i", 0.3191, 0, 0.8986], ["Se", "8j", 0.1614, 0.1604, 0.1014], ["Se", "8j", 0.1652, 0.3333, 0.3937]]}}, "notes_on_the_results": {"notes": ["DFT reaches this structure both by itself and after a learned potential has taken the relaxation's first steps. No distortion of lower symmetry was looked for, except any that an order of spins or orbitals brings, so the crystal may be unstable against one.", "The states at the Fermi level are averaged over about 0.1 eV. Its bands overlap so little that this average may be what gives it most of them, so they and the Sommerfeld coefficient are only rough.", "Through its 6 Se, Ni shares edges with 6 Pt. Through their 6 Se, Pt1 and Pt3 each share edges with 6 Pt. Through its 6 Se, Pt2 shares edges with 3 Ni and 3 Pt.", "The strongest bonds, judged by their lengths, form layers, and the shortest contact between those is Se–Se at 3.55 Å.", "No lower state came from starting with parallel or opposed spins.", "It has no gap, as the valence and conduction bands overlap, by at least 0.08 eV.", "With spin–orbit coupling it has no gap, as the valence and conduction bands overlap by at least 0.10 eV. Without it there is none, as they overlap by at least 0.08 eV. The two overlaps come from different k-points, so a change in them needn't all be the coupling's.", "Its bands, in r²SCAN+rVV10, touch or overlap only slightly, and that functional can close a real gap."]}, "run_times": {"relaxation_and_ground_state": ["The learned potential PET-OMat, first guess at the structure, which DFT may not use (18 atoms): 18 s on 4 vCPUs (AMD EPYC).", "r²SCAN+rVV10 single point, 12 runs: from 10 s (18 atoms, 96 k-points, light settings) to 61 s (36 atoms, 48 k-points, spin-polarised, light settings) on 16 vCPUs (AMD EPYC), summing to 5.4 min.", "r²SCAN+rVV10 relaxation, 5 runs (18 atoms): from 13 s (40 k-points, 5 steps) to 33 s (320 k-points, 2 steps) on 16 vCPUs (AMD EPYC), summing to 1.9 min.", "r²SCAN+rVV10 single point with band energies, 2 runs (18 atoms, 120 k-points): 23 s (bands at 54 k-points) and 37 s (bands at 180 k-points) on 16 vCPUs (AMD EPYC).", "r²SCAN+rVV10 single point with density of states (18 atoms, 75 k-points, 600-point k-mesh for the density of states): 23 s on 16 vCPUs (AMD EPYC).", "r²SCAN+rVV10+SOC single point with density of states (18 atoms, 75 k-points, 600-point k-mesh for the density of states): 84 s on 16 vCPUs (AMD EPYC).", "r²SCAN+rVV10+SOC single point with band energies (18 atoms, 75 k-points, bands at 13 k-points): 37 s on 16 vCPUs (AMD EPYC).", "Together these used 2.9 vCPU-hours."]}}